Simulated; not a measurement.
{"formula": "ZnSnP2", "space_group": "I-42d", "property": "relaxed structure and ground state", "method": {"name": "AM05", "program": "VASP 6.6.1", "in_general": "The crystal is relaxed with density functional theory in VASP, a plane-wave PAW code, using AM05, a GGA functional, with spin. DFT starts from a learned potential's guess (PET-MAD or PET-OMat) where that lies near the starting structure, and from the starting structure too where the guess goes far. A few collinear magnetic orders are tried wherever a moment survives, and the relaxation keeps the starting symmetry unless such an order lowers it. All this is at 0 K, for perfectly ordered crystals, without zero-point energy, spin–orbit coupling, a Hubbard U or long-range dispersion forces. VASP gives the energies, forces and stresses, and our own optimiser moves the atoms and the cell, with the stress corrected for the finite cutoff."}, "values": {"volume_Å3_per_atom": 22.36, "density_g_per_cm3": 4.57, "formation_energy_eV_per_atom": -0.188, "band_gap_eV": 0.86, "least_direct_gap_eV": 0.86, "magnetic_order": "none"}, "structure": {"cell": {"a": 5.629, "c": 11.293}, "sites": [["Zn", "4a", 0, 0, 0], ["Sn", "4b", 0, 0, 0.5], ["P", "8d", 0.2265, 0.25, 0.125]], "relaxed_in": "AM05", "starting_structure": "a calculated one from the Materials Project", "before_relaxation": {"space_group": "I-42d", "cell": {"a": 5.648, "c": 11.324}, "sites": [["Zn", "4a", 0, 0, 0], ["Sn", "4b", 0, 0, 0.5], ["P", "8d", 0.2286, 0.25, 0.125]]}}, "notes_on_the_results": {"notes": ["Relaxed ZnSnP₂: space group I-42d, 8 atoms in the primitive cell, 22.36 Å³ per atom, 4.57 g/cm³", "Neighbours: Zn has 4 P at 2.37 Å [ZnP₄ tetrahedron]. Sn has 4 P at 2.52 Å [SnP₄ tetrahedron]. P has 2 Zn at 2.37 Å and 2 Sn at 2.52 Å. The shortest Zn–Sn distance is 3.98 Å, Zn–Zn 3.99 Å and Sn–Sn 3.99 Å.", "Formation energy: −0.188 eV per atom, from hcp Zn (space group P6_3/mmc), grey Sn (space group Fd-3m) and black P (space group Cmce; measured enthalpies start from red P or else from white P, which lies higher).", "Magnetism: no moments survive from a start with parallel spins.", "Band gap (AM05): 0.86 eV, direct, at Γ."]}, "run_times": {"this_calculation": ["VASP, AM05 single point, 3 runs (8 atoms): from 26 s (32 k-points, spin-polarised, light settings) to 51 s (147 k-points) on 16 vCPUs (AMD EPYC), summing to 1.8 min.", "The learned potential PET-OMat, finite-difference Hessian to precondition DFT's relaxation (8 atoms): 11 s on 4 vCPUs (AMD EPYC).", "VASP, AM05 relaxation (8 atoms, 75 k-points, 3 steps): 41 s on 16 vCPUs (AMD EPYC).", "VASP, AM05 single point with band energies (8 atoms, 147 k-points, bands at 73 k-points): 95 s on 16 vCPUs (AMD EPYC).", "Together these used 66 vCPU-minutes."]}}